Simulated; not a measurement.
{"formula": "Ag3Au2Zn", "space_group": "Cmmm", "property": "Bader charges", "method": {"name": "r²SCAN, with Bader's analysis of the density", "program": "our DFT code", "known_error": "In our tests on over 100 crystals, our DFT code's and VASP's mean charges of an element differed by 0.01 e in the median, and by about 0.3 e at most, in perchlorates, where our DFT code's match a calculation with all the electrons."}, "notes": ["Sites are numbered by element in the order of the structure's list, and are given only where an element's atoms differ by 0.05 e or more.", "A Bader charge is not an oxidation state: in a salt it's usually smaller, and in an alloy it also counts how the atoms share the space.", "Our own script averages the atoms' charges, and gives any maximum of the density on a bond between two like atoms of a non-metal or metalloid to those atoms.", "Electrons between the atoms, as in an electride, count as an atom's unless the density has a maximum there.", "The values leave out spin–orbit coupling."], "values": {"mean_charges_e": {"Ag": 0.09, "Au": -0.39, "Zn": 0.51}, "charges_of_unlike_sites_e": {"Ag1": 0.04, "Ag2": 0.12}, "mean_basin_volumes_Å3": {"Ag": 16.2, "Au": 19.8, "Zn": 12.7}}, "structure": {"cell": {"a": 3.959, "b": 12.028, "c": 4.238}, "sites": [["Ag", "2a", 0, 0, 0], ["Ag", "4i", 0, 0.3338, 0], ["Au", "4j", 0, 0.1595, 0.5], ["Zn", "2c", 0.5, 0, 0.5]], "relaxed_in": "r²SCAN", "starting_structure": "a calculated one from the Alexandria database"}, "ground_state": {"method": "r²SCAN", "program": "our DFT code", "energy_above_hull_meV_per_atom": 26, "magnetic_order": "none"}, "run_times": {"this_property": ["Our DFT code, r²SCAN single point with Bader charges (6 atoms, 864 k-points): 21 s on 4 vCPUs (AMD EPYC)."]}}